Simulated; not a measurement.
{"material": "amorphous SiO₂/largely crystalline HfO₂ with an oxide layer of 50% Mg and 50% Sr, at 10.9×10¹⁴ cations/cm²", "family": "thinner and thicker dipole layers between amorphous silica and largely crystalline hafnia", "design": {"dopant": "Mg", "codopant": "Sr", "share": 50, "cations": 12}, "added_cations_1e14_per_cm2": {"Mg": 5.44, "Sr": 5.44}, "method": "Learned potentials made this structure. NEP89 quenched the two films, and PET-MAD relaxed them, and then, with every mass set to 25 u, melted the middle of the stack at 5000 K, held it at 3200 K for 4.5 ps, cooled it to 1400 K in 9 ps and then to 100 K, and relaxed it. r²SCAN at 500 eV (PAW, Γ point, dipole correction) then relaxed it for up to 12 steps, towards 0.12 eV/Å. Atoms tagged 0 stayed where the potentials put them, and those tagged 2 moved as one body. The undoped stacks' and crystalline oxides' values were calculated beforehand in the DFT code, with the same PAW files. A threshold shift is the vacuum step of a blank, which is the same stack with a layer of HfO₂, less this stack's. The blank's layer has as many cations as this one. What HSE06 adds to the blank is taken from a blank with eight. No cell was tested for whether bonds still join the silica to the hafnia.", "check_against_measurements": "At this dose the method failed its check. With La, Al and Y, mean shifts from the blank were 0.37 V off, where predicting no shift gives 0.29, though the three came out in the measured order. From the stack with no layer, which wasn't the check's zero, they were 0.20 V off. The measured values were interpolated or scaled from other doses, and the other elements and quantities are unchecked at this one. Measured with Mg alone, in other stacks: −0.2 V (Ritzenthaler et al., ICICDT 2015) and −0.5 V (Sato et al., VLSI Symposium 2008), both at unknown doses. Measured with Sr alone, in other stacks: the most negative of five caps of unknown dose (Kirsch et al., Applied Physics Letters, 2008), whose shifts were 0.25 to 0.6 V in size (Sivasubramani et al., VLSI Symposium 2007).", "limits": "There is no silicon channel, gate metal or fixed charge, and the layer was put at the interface by hand. The potentials have no explicit long-range electrostatics. PET-MAD's energies favour large dipoles more than r²SCAN's do, so it probably exaggerates differences between layers. The slab's free faces can set its gap. The melt's height is fixed by an assumed volume for each oxide, which the added thickness mostly repeats.", "note": "This is one small glass. Its step scatters from glass to glass by 0.6 to 1.2 V, depending on the layer, so only the mean of many is a prediction. A state's shares are as the DFT code divides it among the atoms, and another division would give other shares.", "zero_of_the_shifts": "The blank only adds HfO₂ to HfO₂, which should shift nothing, yet its vacuum step lies 0.41 ± 0.05 V from that of the stack with no layer, for an unknown cause. So the zero of these shifts is unsure by about that much, and those from the blank were mostly more negative than the measured ones.", "threshold_shift_of_all_cells_V": {"mean": -1.234, "standard_error": 0.091, "cells": 128, "mean_from_the_stack_with_no_layer": -0.824}, "r2SCAN": {"vacuum_step_hafnia_less_silica_eV": -0.499, "slab_gap_eV": 3.875, "highest_filled_state_shares": {"O": 0.93, "Si": 0.02, "Hf": 0.02, "Sr": 0.01, "Mg": 0.01}, "lowest_empty_state_shares": {"O": 0.59, "Si": 0.06, "Hf": 0.17, "Sr": 0.09, "Mg": 0.09}, "threshold_shift_V": -0.969, "largest_force_left_eV_per_angstrom": 0.067, "dopants": {"Mg": {"effective_coordination_number": 4.25, "oxygen_bond_angstrom": 2.015, "share_of_its_oxygens_on_Si": 0.48, "share_of_its_oxygens_on_Hf": 0.57}, "Sr": {"effective_coordination_number": 5.55, "oxygen_bond_angstrom": 2.527, "share_of_its_oxygens_on_Si": 0.48, "share_of_its_oxygens_on_Hf": 0.61}}, "Si_O_Si_bridges": 41, "oxygens_on_one_Si": 14, "O_O_bonds": 0}, "structure_from_the_learned_potentials": {"cell_angstrom": [10.5, 10.5, 30.0], "elements": "O O Si O O O O O O O Si O O O Si Si O O Si Si O O Si Si O O Si O Si Si O Si Si Si Si Si O Si Si O Si O Si O O O O O Si O O O O O O Si O O O O O O O Si O O Si O O O O O O Hf Hf Hf O O O Hf O O O O O Hf O O O Hf Hf Hf O O O Hf O O O O O Hf O O O O O O O Hf O O O O Hf O Hf O O Hf Hf O O O Hf O O O O O Hf O Hf Hf Hf Hf O Hf O O O Hf O Hf O O O O O Sr Sr Sr O O Mg O Mg O Sr Sr O O O Sr Mg Mg Mg Mg", "tags": "101000101101001011110110100000111000111111111010111100001000001000010111221122212111221111121222212112122121221211111212211122222221111211122221111111111111111111111111", "positions_angstrom": [[8.385, 9.034, 10.174], [10.096, 2.97, 6.283], [0.913, 9.745, 11.446], [10.276, 7.886, 8.407], [8.275, 9.634, 7.763], [0.673, 5.413, 7.525], [8.437, 5.18, 10.429], [6.567, 9.819, 5.618], [1.172, 6.368, 10.016], [0.986, 0.717, 12.138], [7.968, 6.648, 6.632], [4.359, 4.044, 13.65], [10.433, 0.871, 7.828], [6.603, 4.826, 8.624], [6.111, 7.2, 12.209], [10.237, 1.318, 6.273], [2.408, 4.865, 12.152], [10.465, 2.175, 14.234], [7.367, 1.257, 13.735], [1.572, 4.981, 10.734], [8.426, 7.992, 5.776], [10.1, 5.067, 14.042], [3.246, 3.49, 12.696], [3.906, 7.888, 8.182], [4.587, 7.911, 12.246], [9.047, 0.356, 5.649], [1.273, 0.52, 8.659], [5.052, 3.951, 6.803], [8.095, 9.594, 6.15], [8.754, 8.41, 8.715], [3.622, 2.652, 11.336], [3.828, 8.959, 11.2], [3.083, 2.764, 9.816], [2.573, 0.771, 6.119], [4.541, 2.48, 7.254], [5.128, 10.182, 6.283], [2.253, 8.865, 11.742], [10.013, 6.609, 14.678], [8.454, 9.29, 11.815], [6.09, 6.124, 13.367], [6.807, 5.134, 10.236], [4.396, 10.408, 11.395], [1.182, 1.279, 13.645], [2.524, 4.261, 9.626], [3.543, 8.417, 15.434], [2.347, 10.496, 7.555], [6.177, 3.988, 11.161], [4.578, 6.407, 8.033], [9.325, 3.824, 10.263], [0.234, 4.14, 11.092], [6.265, 6.594, 10.698], [8.744, 2.626, 11.1], [7.896, 7.128, 8.201], [5.435, 1.147, 6.965], [3.135, 2.264, 6.457], [9.962, 4.317, 7.246], [8.118, 0.272, 12.49], [4.354, 2.448, 8.86], [2.32, 7.533, 7.944], [6.473, 6.124, 6.275], [8.878, 5.3, 6.522], [1.109, 0.936, 5.438], [4.004, 8.425, 9.685], [0.96, 6.769, 8.419], [9.624, 3.639, 8.692], [4.681, 8.892, 7.169], [5.628, 5.337, 7.426], [1.876, 1.797, 9.426], [3.78, 10.468, 5.359], [10.065, 9.035, 12.018], [2.353, 2.444, 13.568], [0.887, 9.975, 9.828], [5.824, 5.626, 22.63], [7.078, 2.124, 24.211], [8.777, 3.51, 18.731], [5.8, 2.122, 20.438], [8.547, 5.628, 22.817], [5.824, 2.124, 22.629], [5.786, 0.375, 24.586], [3.096, 7.187, 19.165], [5.785, 7.38, 24.586], [5.033, 1.837, 18.591], [9.646, 9.437, 19.003], [7.759, 2.849, 13.728], [0.532, 3.876, 24.578], [9.663, 7.376, 23.104], [1.87, 10.498, 20.173], [9.76, 7.356, 21.012], [9.787, 5.535, 18.913], [3.249, 0.492, 18.669], [1.487, 8.87, 15.97], [7.08, 9.122, 24.211], [4.228, 8.971, 18.798], [3.299, 2.127, 22.826], [5.827, 9.121, 22.628], [9.661, 3.876, 23.103], [0.532, 0.375, 24.579], [2.072, 4.665, 16.157], [8.548, 9.125, 22.818], [4.909, 3.889, 20.875], [4.641, 5.963, 18.73], [4.411, 7.379, 23.116], [4.697, 0.291, 16.639], [8.228, 7.374, 24.634], [2.973, 3.876, 24.638], [4.442, 7.376, 20.955], [5.785, 3.878, 24.586], [1.834, 7.461, 17.56], [8.226, 3.876, 24.63], [1.823, 9.125, 24.211], [10.279, 3.807, 20.876], [0.531, 7.376, 24.579], [1.955, 5.335, 19.156], [2.403, 2.285, 19.23], [5.9, 5.723, 20.297], [1.982, 10.421, 17.333], [0.853, 1.914, 20.468], [0.574, 5.62, 22.622], [10.184, 3.73, 17.071], [1.825, 5.624, 24.21], [7.08, 5.626, 24.211], [7.71, 2.308, 20.18], [4.716, 0.396, 20.951], [6.791, 10.323, 19.247], [9.662, 0.377, 23.105], [3.296, 9.128, 22.825], [2.972, 0.377, 24.641], [3.297, 5.628, 22.824], [0.571, 2.124, 22.624], [8.228, 0.375, 24.633], [4.412, 0.377, 23.117], [9.929, 0.406, 21.103], [6.549, 0.54, 17.268], [0.363, 9.124, 20.479], [5.648, 9.046, 20.418], [4.413, 3.878, 23.114], [10.069, 1.875, 19.018], [0.747, 5.528, 17.382], [1.041, 7.292, 14.631], [0.573, 9.121, 22.624], [8.544, 2.125, 22.817], [1.825, 2.126, 24.21], [2.971, 7.376, 24.639], [0.442, 5.757, 20.531], [10.072, 9.313, 16.105], [7.889, 2.031, 17.541], [1.676, 0.1, 14.607], [1.697, 7.516, 20.507], [6.881, 7.512, 20.106], [10.165, 1.102, 16.696], [3.714, 3.869, 17.949], [6.18, 1.544, 10.874], [5.837, 1.324, 13.282], [8.828, 7.542, 14.198], [0.545, 3.809, 15.217], [7.192, 4.753, 19.172], [8.308, 9.045, 15.282], [7.196, 8.418, 12.349], [4.117, 10.45, 14.067], [3.348, 6.39, 14.125], [6.85, 9.02, 16.778], [9.816, 6.428, 16.331], [7.624, 0.475, 15.154], [8.423, 7.573, 18.206], [4.85, 8.804, 16.774], [9.428, 3.416, 12.94], [8.624, 0.571, 19.627], [6.242, 4.153, 13.161]]}, "structure_after_r2SCAN": {"cell_angstrom": [10.5, 10.5, 30.0], "elements": "O O Si O O O O O O O Si O O O Si Si O O Si Si O O Si Si O O Si O Si Si O Si Si Si Si Si O Si Si O Si O Si O O O O O Si O O O O O O Si O O O O O O O Si O O Si O O O O O O Hf Hf Hf O O O Hf O O O O O Hf O O O Hf Hf Hf O O O Hf O O O O O Hf O O O O O O O Hf O O O O Hf O Hf O O Hf Hf O O O Hf O O O O O Hf O Hf Hf Hf Hf O Hf O O O Hf O Hf O O O O O Sr Sr Sr O O Mg O Mg O Sr Sr O O O Sr Mg Mg Mg Mg", "tags": "101000101101001011110110100000111000111111111010111100001000001000010111221122212111221111121222212112122121221211111212211122222221111211122221111111111111111111111111", "positions_angstrom": [[8.41, 9.027, 10.167], [10.096, 2.97, 6.283], [1.018, 9.695, 11.394], [10.276, 7.886, 8.407], [8.275, 9.634, 7.763], [0.673, 5.413, 7.525], [8.493, 5.201, 10.41], [6.567, 9.819, 5.618], [1.195, 6.371, 10.013], [1.136, 0.689, 12.03], [7.968, 6.648, 6.632], [4.504, 3.95, 13.573], [10.433, 0.871, 7.828], [6.603, 4.826, 8.624], [6.227, 7.211, 12.196], [10.237, 1.318, 6.273], [2.52, 4.862, 12.11], [10.568, 2.013, 14.146], [7.52, 1.223, 13.662], [1.631, 4.992, 10.723], [8.426, 7.992, 5.776], [10.403, 4.924, 13.92], [3.337, 3.479, 12.646], [3.906, 7.888, 8.182], [4.719, 7.941, 12.23], [9.047, 0.356, 5.649], [1.273, 0.52, 8.659], [5.052, 3.951, 6.803], [8.095, 9.594, 6.15], [8.754, 8.41, 8.715], [3.645, 2.608, 11.304], [3.922, 8.954, 11.181], [3.081, 2.758, 9.8], [2.573, 0.771, 6.119], [4.541, 2.48, 7.254], [5.128, 10.182, 6.283], [2.352, 8.822, 11.695], [10.307, 6.464, 14.545], [8.561, 9.28, 11.787], [6.202, 6.098, 13.321], [6.863, 5.153, 10.219], [4.474, 10.413, 11.34], [1.328, 1.204, 13.545], [2.559, 4.265, 9.599], [3.812, 8.324, 15.307], [2.347, 10.496, 7.555], [6.236, 4.0, 11.133], [4.578, 6.407, 8.033], [9.374, 3.84, 10.268], [0.303, 4.132, 11.064], [6.357, 6.628, 10.675], [8.793, 2.64, 11.098], [7.896, 7.128, 8.201], [5.435, 1.147, 6.965], [3.135, 2.264, 6.457], [9.962, 4.317, 7.246], [8.266, 0.273, 12.413], [4.354, 2.448, 8.86], [2.32, 7.533, 7.944], [6.473, 6.124, 6.275], [8.878, 5.3, 6.522], [1.109, 0.936, 5.438], [4.069, 8.404, 9.676], [0.96, 6.769, 8.419], [9.624, 3.639, 8.692], [4.681, 8.892, 7.169], [5.628, 5.337, 7.426], [1.861, 1.81, 9.411], [3.78, 10.468, 5.359], [10.167, 9.005, 11.97], [2.375, 2.508, 13.541], [0.939, 9.924, 9.783], [6.3, 5.402, 22.424], [7.555, 1.9, 24.005], [9.232, 3.317, 18.605], [6.261, 1.921, 20.251], [9.024, 5.405, 22.61], [6.301, 1.901, 22.423], [6.263, 0.152, 24.38], [3.522, 6.98, 18.976], [6.262, 7.157, 24.38], [5.503, 1.667, 18.39], [10.1, 9.225, 18.805], [7.888, 2.82, 13.72], [1.008, 3.653, 24.372], [10.14, 7.153, 22.898], [2.315, 10.282, 19.958], [10.216, 7.144, 20.81], [10.193, 5.337, 18.746], [3.673, 0.302, 18.446], [1.766, 8.707, 15.869], [7.557, 8.899, 24.005], [4.628, 8.766, 18.609], [3.776, 1.904, 22.619], [6.304, 8.898, 22.422], [10.138, 3.653, 22.897], [1.009, 0.152, 24.372], [2.466, 4.586, 15.928], [9.025, 8.902, 22.611], [5.34, 3.675, 20.685], [5.066, 5.751, 18.515], [4.888, 7.156, 22.91], [5.016, 0.123, 16.526], [8.705, 7.151, 24.428], [3.45, 3.653, 24.432], [4.87, 7.153, 20.741], [6.262, 3.655, 24.38], [2.178, 7.305, 17.41], [8.703, 3.653, 24.424], [2.3, 8.902, 24.005], [10.713, 3.587, 20.66], [1.008, 7.153, 24.372], [2.38, 5.134, 18.937], [2.857, 2.084, 19.027], [6.318, 5.508, 20.093], [2.328, 10.262, 17.158], [1.309, 1.684, 20.268], [1.051, 5.397, 22.416], [10.636, 3.544, 16.892], [2.302, 5.401, 24.004], [7.557, 5.403, 24.005], [8.174, 2.098, 20.026], [5.168, 0.191, 20.748], [7.226, 10.119, 19.073], [10.138, 0.154, 22.899], [3.773, 8.905, 22.619], [3.449, 0.154, 24.434], [3.774, 5.404, 22.618], [1.048, 1.901, 22.417], [8.704, 0.152, 24.427], [4.889, 0.154, 22.911], [10.384, 0.186, 20.895], [6.918, 0.396, 17.121], [0.814, 8.907, 20.277], [6.073, 8.835, 20.218], [4.89, 3.655, 22.908], [10.529, 1.672, 18.827], [1.131, 5.349, 17.205], [1.309, 7.19, 14.454], [1.05, 8.898, 22.417], [9.021, 1.902, 22.611], [2.302, 1.902, 24.004], [3.448, 7.153, 24.433], [0.885, 5.549, 20.335], [10.347, 9.179, 15.923], [8.325, 1.814, 17.41], [1.908, 0.045, 14.477], [2.152, 7.294, 20.333], [7.296, 7.297, 19.912], [10.555, 0.962, 16.531], [4.115, 3.677, 17.735], [6.241, 1.552, 10.817], [5.992, 1.294, 13.199], [9.075, 7.349, 14.086], [0.96, 3.651, 15.003], [7.606, 4.516, 18.997], [8.576, 8.905, 15.116], [7.332, 8.409, 12.4], [4.344, 10.366, 14.025], [3.581, 6.28, 14.091], [7.176, 8.856, 16.615], [10.183, 6.273, 16.198], [7.794, 0.368, 15.028], [8.814, 7.409, 18.008], [5.198, 8.639, 16.604], [9.571, 3.344, 12.94], [9.074, 0.363, 19.421], [6.385, 4.114, 13.12]]}, "run_times": ["melt and quench of 2 cells with the learned potential PET-MAD, 64 runs (168 atoms): 3,238 to 5,884 s each on 4 vCPUs (AMD EPYC, Intel Xeon).", "r²SCAN relaxation, 128 runs (168 atoms): 125 to 979 s each on 16 vCPUs (AMD EPYC, Intel Xeon).", "HSE06 single point, 4 runs (168 atoms): 448 to 914 s each on 16 vCPUs (AMD EPYC, Intel Xeon)."]}